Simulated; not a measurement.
{"film": "Mo3Si", "face": "Mo₃Si(110)", "precursor": "MoBr4", "co_reactants": ["SiH2Cl2"], "about": "A calculated cycle of thermal atomic layer deposition (ALD), in growth on one face of the film itself, so it says nothing of nucleation on another material. Its values are calculated, and use a measurement only where they say so. The precursor and the process may never have been tried, and volatility wasn't calculated. * marks an adsorbed species, (g) a gas and (s) a solid. Formulas show which atoms are joined, and no multiple bonds.", "caveat": "In rev-vdW-DF2's tests of this slab with Cl, CO and an adatom, a finer k-mesh than the energies' moved an energy of adsorption by up to 0.008 eV (0.5%), a wider cell (where the site was the same) by 0.005 eV (0.3%), and more held layers by 0.05 eV (3.1%), where the percentages are of those energies' mean size.", "series": ["Thermal ALD on Mo₃Si(110) with SiH2Cl2, in which the metal's precursor changes", "Thermal ALD on Mo₃Si(110) from MoBr4, in which the co-reactant changes", "Thermal ALD from MoBr4 and SiH2Cl2, in which the film or its face changes"], "conditions": "MoBr4 at 10 Pa for 2 s, then SiH2Cl2 at 100 Pa for 10 s, each followed by 5 s in vacuum.", "method": {"slab": "The slab was cut from the crystal at rev-vdW-DF2's lattice (a = 4.891 Å), and is 6.7 Å thick, with its lowest 44% of atoms held and Si outermost. In rev-vdW-DF2 it had the lowest surface energy of 15 endings of 5 low-index faces that aren't polar, each in its smallest cell, at chemical potentials midway between those of the film's equilibria with its two neighbouring solids.", "dft": "Plane-wave PAW DFT in our DFT code. Each adsorbed fragment and each step was calculated alone on a slab about 11 to 14 Å wide. Learned potentials proposed poses and paths, and rev-vdW-DF2 gave the structures and the adsorbates' harmonic vibrations. r²SCAN+rVV10, optB88-vdW and RPBE are single points on those. optB88-vdW is close kin to rev-vdW-DF2, so their agreement shows little. RPBE has no dispersion, and can leave a molecule unbound on those structures, which acts as a false barrier to its landing, so its kinetics means little for bulky precursors.", "network": "The steps were listed by rule: the loss of each ligand, the scissions of small fragments, chosen transfers of H and of ligands, and the ways to volatile products. A step outside that list may be faster. A metal complex or silane that any of our cycles doses is taken only in the pose in which it lands, even where a step makes it on the face. Some have a form that is lower by 0.2 to about 2 eV, so such a step can be far too slow.", "rates": "Harmonic transition-state theory, on the adsorbates' own modes less a saddle's lowest, with those under 50 cm⁻¹ raised to that, and ideal gases with their full entropy. There's no tunnelling, and equivalent paths count once. Diffusion and a molecule's landing in its adsorbed state are assumed to have no barrier. An atom joins or leaves a solid, with no barrier, as a bare adatom. On a flat face a lone one usually lies well above the solid, so the last ligand may leave more easily at a real step or island. A metal atom can also do so with one of the face's O, as at a kink, and in a further run with one halogen. Either can give etching, which may or may not be real. Where DFT's layers of a compound film's own elements, or of Al or Zn, gather into islands, atoms also pass straight between those and the solids, which can speed etching as well as growth, though a step's values are a lone adatom's. Other atoms first have to leave theirs.", "simulation": "Our own mean-field rate equations, with 15 sites a nm² and nothing fitted to measurements, ran from the clean face for up to 100 cycles. Residues can go on building up for thousands, so even a growth that isn't marked as still changing may later fall, or stop. By-products never return, one with a metal, Si or B but no C or H leaves no faster than its vapour pressure in that functional allows (where it isn't also a reactant, and the calculated solids and 100 Pa of O2 can make it up; RPBE's is often many powers of ten above the others', and can give false etching), and the face keeps its structure. In a cycle, residues stay on top and block the face, and a solid that their chemical potentials favour is only noted. The precursor was also run by itself, on the steps that all its cycles on this face share, and once more with its metal's carbides, nitrides, oxides and phosphides free to grow and one atomic layer of the film within reach. Any carbon of its own can also become graphite, with no barrier, in a third such run, and in no other. In those three its own O, and its N except on a nitride, are crowded as its other fragments are. No other solid has a surface of its own, so the model can miss the growth of an oxide that ends a real window. The cycles ended sooner only where they repeated exactly, or were very slow to integrate. Any others are marked as still changing if their deposit varied by over 5% plus 0.005 atoms a nm² in the last 30, unless they swing. A swing's mean can depend on the time steps. The metal and each calculated compound of the film's two elements can grow, with no barrier to nucleation or to mixing, though a bare metal atom reaches a compound only through its pure solid, and one atomic layer of the earlier film can react in each cycle, or in the whole of a reactant's run by itself. Many windows rest on that depth. Si or B that nothing takes up stays adsorbed, so its dose limits itself by assumption. Bare foreign adatoms that are under 1e-20 a site name no solid, unless the face also holds islands of them, or bare carbon chains.", "crowding": "A fragment's binding weakens as in DFT's layers of it, or of one with the same two or more atoms other than H, and steeply beyond the densest, which a small cell can make too sharp for a large ligand. Any other, and NH3, is raised by the layer's spreading pressure times its van der Waals footprint, and if it's volatile by at most its binding. Any attraction in DFT's layers is left out, unless single atoms gather into islands. A gas with a calculated vapour pressure counts as volatile above 1e-4 Pa, a sharp switch that can itself start or stop the growth. Only this cycle's own layers lend their curves, so another cycle on this face may crowd the same fragment differently. A molecule that may lie on top of the layer takes almost no room, so one that evaporates slowly can pile up past a layer. A metal complex's saddle is raised as its reactants are, and any other by the mean of its two sides. There are no hydrogen bonds between unlike species, so NH3 and H2O are hindered too much. In 5678 of our rev-vdW-DF2 calculations of a fragment or a saddle in a layer of another, made after this rule was chosen, the mean rise was 0.52 eV, and 0.80 eV by this rule, whose mean error was 0.50 eV (77% of the rises' mean size). 40% of those layers were of O, CO, Cl or F, and 75% on pure metals. A full layer can jam, since a step's products need their whole size in it, which can give a false lack of growth. Growth can be very sensitive to those sizes: making one residue 7% smaller cut one cycle's a hundredfold, and giving fragments that differ only in H their own sizes, in place of one, moved some onsets by over 200 K, in several functionals alike. The model also assumes that H crowds only H, that bare metal atoms crowd only each other, that a co-reactant's own O, N, halogen, Si, B, Al or Zn species crowd only each other (but for O beside a halide or oxide precursor), and that all the rest crowd each other. In DFT's layers those groups do crowd each other. The assumption stands in for a real layer's defects and for reactions on top of it, so the groups' amounts can add up to more than a real face holds. One further run has a single group."}, "checks_against_measurements": ["This model missed our pass mark against published processes (70% of each outcome right, and temperatures within 50 K, better than guessing their median and 75% in order). So did an earlier version, whose cases guided its changes. It ran at its own doses, on flat faces, and is fitted to no case, but wasn't built blind to any. Growth counted, self-limited or not, at any temperature that the paper tried, unless one foreign solid stayed favoured. The figures are rev-vdW-DF2's. Its new cases are too few for a pass. Of 6 processes that grew the metal, it grew it in 3, but all of those are just old cases with one more dose. In 6 that grew an oxide or a nitride, it grew no metal, but nothing else either. For 7 precursors, its temperatures of decomposition were a mean 219 K from the published ones (42% of the absolute temperature; +162 K with its sign), or 120 K (23%; +40 K) if their carbon can become graphite, against 85 K for guessing their median. Many of the published ones are only upper bounds, and one is disputed. On the old cases, which are no test of the changes, it grew the metal in 19 of the 24 that did (RPBE in 4, and rev-vdW-DF2 in 2 if every adsorbate crowds every other), and wrongly in 3 of the 11 that didn't. It was off by 78 K (16%; +58 K) in 18 lowest reported temperatures of growth, against 47 K for guessing, and by 267 K (50%; +255 K) in 8 of decomposition, or 126 K (24%; +37 K) with graphite, against 86 K. Temperatures outside 50 to 650 °C count as those ends, and without graphite 9 of the 15 precursors didn't decompose below 650 °C. Most of the processes that grew the metal burn the ligands of Ru, Rh or Ir, and none confirms the model's growth from a chloride, or of a silicide or an aluminide.", "Against the tabulated enthalpies of 26 whole reactions of 12 precursors (halides, carbonyls and RuO₄), for each molecule of precursor, the mean absolute error was 1.57 eV (47% of the mean size) in rev-vdW-DF2, 1.59 (47%) in r²SCAN+rVV10, 1.94 (57%) in optB88-vdW and 1.76 (52%) in RPBE. Every one was too far uphill in every method, so the methods' spread doesn't show this error. VASP repeated three of them in all but RPBE, and was a further 0.05 to 0.36 eV uphill (2% to 13% of the error). In rev-vdW-DF2, 93 differences between them of over 0.3 eV (5.1 on average) were 15% off, and 95% had the right sign. So rev-vdW-DF2 missed our pass mark (0.5 eV and 15%). For 3 that burn two precursors' ligands, the mean absolute error was 5.53 eV (8.9% of the mean size) in rev-vdW-DF2, 4.46 (7.1%) in r²SCAN+rVV10, 5.67 (9.1%) in optB88-vdW and 4.88 (7.8%) in RPBE. So rev-vdW-DF2 missed our pass mark (the same).", "Against 15 barriers of small molecules on Ru, Rh, Ir and NiAl, derived from measurements (three are those of functionals that match molecular beams, one of them RPBE), the mean absolute error was 0.41 eV (46% of the mean size) in rev-vdW-DF2, 0.50 (55%) in r²SCAN+rVV10, 0.35 (39%) in optB88-vdW and 0.16 (18%) in RPBE. On average rev-vdW-DF2 put the 7 from the gas 0.56 eV (77%) too low, the 5 splittings on the surface 0.29 eV (31%) too low and the 3 recombinations 0.28 eV (22%) too high. In rev-vdW-DF2, 29 differences between them of over 0.2 eV (0.87 on average) were 58% off, and 86% had the right sign. So rev-vdW-DF2 missed our pass mark (0.2 eV and 25%, with differences under 50% off and 85% right in sign). RPBE met it. Trends between faces are barely tested. No measured case had a halogen, a precursor or a large ligand, or was on Mo or a silicide.", "Against 9 binding energies of H, O and small molecules on Ru, Rh and Ir, derived from measurements, the mean absolute error was 0.33 eV (29% of the mean size) in rev-vdW-DF2, 0.49 (43%) in r²SCAN+rVV10, 0.33 (29%) in optB88-vdW and 0.29 (25%) in RPBE. In rev-vdW-DF2, all of them were too strong. RPBE's error is mostly that of NH₃ and two alkanes, which it binds too weakly or not at all. In rev-vdW-DF2, 7 differences between them of over 0.2 eV (0.61 on average) were 25% off, and 100% had the right sign. So rev-vdW-DF2 missed our pass mark (0.2 eV and 25%, with differences under 50% off and 85% right in sign). Trends between faces are barely tested. No measured case had a halogen, a precursor or a large ligand, or was on Mo or a compound."], "this_network": {"fragments": 48, "steps": {"with a saddle": 60, "with no saddle on their lowest proposed path": 1, "with an estimated top": 4, "dropped, since a fragment of theirs falls apart by itself": 2, "left out for want of a value": 1}, "layers": 8, "left_out": ["SiBr* + H* → HBr* + Si*"]}, "how_steps_are_given": "Each functional's list is the reaction energy and the barrier (electronic, in eV), and log10 of the rate constant per second at 200, 300 and 400 °C. All are for the bare face, and count from reactants that lie apart, so crowding changes them. A rate is the constant times each reactant's coverage, and a landing's is for one site at its dose's pressure. The bonds and the prefactor are rev-vdW-DF2's, and the prefactor goes with the electronic barrier at 300 °C. The lists of fastest steps rank only scissions, chosen transfers and desorption, and not additions or most other reverse steps, which may be faster.", "cycle": {"simulation": "rev-vdW-DF2's at 225 °C", "outcome": "self-limited growth, off the film's composition; a dose converts or removes nearly all of the main solid within reach, so the amounts may depend on that assumed depth", "its last cycle's balance for each Mo atom, to two figures, without traces but with side reactions, which an endless supply of gas can make huge": "MoBr4(g) + 1400 SiH2Cl2(g) → MoSi2(s) + 0.4 SiBr4(g) + 0.13 SiBr2Cl2(g) + 0.56 SiBrCl3(g) + 1.4 SiCl4(g) + 3 SiHCl3(g) + 0.74 SiBr2(g) + 1400 SiCl2(g) + 1400 H2(g)", "route": "One closed route along that cycle's net flows, for one unit of MoSi2. Others run beside it, so its net reaction needn't be the balance.", "net": {"reaction": "MoBr4(g) + 8 SiH2Cl2(g) → MoSi2(s) + 4 SiCl4(g) + 2 SiBr2(g) + 8 H2(g)", "electronic energy, and free energy at 200, 300 and 400 °C with each gas at 1 bar, in eV": {"rev-vdW-DF2": [-1.33, -3.67, -4.08, -4.5], "r²SCAN+rVV10": [-0.49, -2.83, -3.23, -3.65], "optB88-vdW": [-0.62, -2.96, -3.36, -3.78], "RPBE": [-0.23, -2.57, -2.97, -3.39]}, "agreement": "The functionals agree on the sign at 300 °C, where they differ by up to 1.11 eV, or 33% of its mean size.", "by_other_methods": {"about": "Enthalpy at 298 K, partly from measurement. The gases and the solid's free atoms are in each method, in Gaussians, with rev-vdW-DF2's vibrations. The atoms condense by their elements' measured enthalpies of sublimation (CRC Handbook, 2000), and a compound forms from its elements in rev-vdW-DF2. It has no spin–orbit coupling, whose lowering of a heavy atom would put deposition further downhill. No rate or simulation uses it. Against the tabulated enthalpies of 12 reductions of gaseous halides and oxides by H₂, the mean absolute error was 0.46 eV (20% of the mean size) in ωB97M-V, 0.55 (23%) in ωB97M(2) and 0.35 (15%) in CCSD(T). So ωB97M-V missed our pass mark (0.5 eV and 15%). On the 26 reactions by which the slabs' methods were checked, the mean absolute error was 0.72 eV (21% of the mean size) in ωB97M-V, 0.85 (25%) in ωB97M(2) and 0.32 (9.4%) in CCSD(T). On the 3 that burn ligands, the mean absolute error was 1.68 eV (2.7% of the mean size) in ωB97M-V, 1.68 (2.7%) in ωB97M(2) and 0.32 (2.1%) in CCSD(T) (on the 1 that gave a value). No scored case had Rh or Ir.", "enthalpy_at_25_°C_eV": {"CCSD(T)": -2.17, "ωB97M-V": -2.24, "ωB97M(2)": -1.76}}}, "doses": [{"dose": "MoBr4", "sum": "MoBr4(g) + 13/5 Si* → 1/5 Mo5Si3(s) + 2 SiBr2(g)", "steps": [{"step": "MoBr4(g) → MoBr4*", "rev-vdW-DF2": [-3.6, 0.0, 3.6, 3.6, 3.5], "r²SCAN+rVV10": [-3.33, 0.0, 3.6, 3.6, 3.5], "optB88-vdW": [-3.52, 0.0, 3.6, 3.6, 3.5], "RPBE": [-1.73, 0.0, 3.6, 3.6, 3.5]}, {"step": "MoBr4* → MoBr3* + Br*, with no saddle by assumption", "note": "Many starts of MoBr4* fell apart as they relaxed on the learned potential PET-MAD, so the simulation lets it split and rejoin with no saddle, beside any path that has one. DFT didn't test that.", "reaction_energy_eV": {"rev-vdW-DF2": -0.58, "r²SCAN+rVV10": -0.58, "optB88-vdW": -0.52, "RPBE": -0.5}}, {"step": "MoBr3* → MoBr2* + Br*", "rev-vdW-DF2": [0.01, 0.18, 10.6, 10.9, 11.1], "r²SCAN+rVV10": [0.03, 0.22, 10.1, 10.5, 10.8], "optB88-vdW": [0.02, 0.16, 10.8, 11.1, 11.3], "RPBE": [-0.09, 0.12, 11.2, 11.4, 11.6], "bonds_at_the_saddle": "Mo–Br 4.12 Å", "log10_prefactor": 12.5}, {"step": "MoBr2* → MoBr* + Br*", "rev-vdW-DF2": [0.3, 0.4, 8.6, 9.3, 9.9], "r²SCAN+rVV10": [0.32, 0.45, 8.0, 8.9, 9.4], "optB88-vdW": [0.3, 0.37, 8.8, 9.5, 10.0], "RPBE": [0.06, 0.22, 10.4, 10.9, 11.2], "bonds_at_the_saddle": "Mo–Br 3.88 Å", "log10_prefactor": 12.8}, {"step": "MoBr* → Mo* + Br*", "rev-vdW-DF2": [0.85, 0.85, 3.4, 5.0, 6.1], "r²SCAN+rVV10": [0.94, 0.96, 2.2, 4.0, 5.3], "optB88-vdW": [0.87, 0.87, 3.2, 4.9, 6.0], "RPBE": [1.0, 1.03, 1.5, 3.4, 4.8], "bonds_at_the_saddle": "Mo–Br 4.01 Å", "log10_prefactor": 12.5}, {"step": "Mo* → Mo(s)", "reaction_energy_eV": {"rev-vdW-DF2": -1.19, "r²SCAN+rVV10": -1.27, "optB88-vdW": -1.19, "RPBE": -1.09}}, {"step": "1/2 Mo(s) + Si* → 1/2 MoSi2(s)", "times": "2", "reaction_energy_eV": {"rev-vdW-DF2": -0.33, "r²SCAN+rVV10": -0.4, "optB88-vdW": -0.3, "RPBE": -0.4}}, {"step": "5/7 MoSi2(s) → 1/7 Mo5Si3(s) + Si*", "times": "7/5", "reaction_energy_eV": {"rev-vdW-DF2": 0.2, "r²SCAN+rVV10": 0.25, "optB88-vdW": 0.17, "RPBE": 0.26}}, {"step": "Br* + Si* → SiBr*", "times": "2", "rev-vdW-DF2": [0.27, 0.46, 7.4, 8.3, 8.9], "r²SCAN+rVV10": [0.21, 0.51, 6.9, 7.9, 8.5], "optB88-vdW": [0.2, 0.42, 7.8, 8.6, 9.2], "RPBE": [-0.01, 0.41, 7.9, 8.7, 9.2], "bonds_at_the_saddle": "Si–Br 2.46 Å", "log10_prefactor": 12.3}, {"step": "SiBr* + Br* → SiBr2*", "times": "2", "rev-vdW-DF2": [0.09, 0.34, 9.1, 9.7, 10.2], "r²SCAN+rVV10": [0.12, 0.45, 7.9, 8.8, 9.4], "optB88-vdW": [0.05, 0.31, 9.5, 10.0, 10.4], "RPBE": [0.13, 0.42, 8.2, 9.0, 9.6], "bonds_at_the_saddle": "Br–Si 2.94 Å", "log10_prefactor": 12.7}, {"step": "SiBr2* → SiBr2(g)", "times": "2", "rev-vdW-DF2": [2.52, 2.52, -8.6, -4.1, -1.0], "r²SCAN+rVV10": [2.8, 2.8, -11.6, -6.6, -3.2], "optB88-vdW": [2.47, 2.47, -8.1, -3.7, -0.7], "RPBE": [1.73, 1.73, -0.3, 2.7, 4.8], "log10_prefactor": 18.0}]}, {"dose": "SiH2Cl2", "sum": "1/5 Mo5Si3(s) + 8 SiH2Cl2(g) → MoSi2(s) + 4 SiCl4(g) + 8 H2(g) + 13/5 Si*", "steps": [{"step": "SiH2Cl2(g) → SiH2Cl2*", "times": "8", "rev-vdW-DF2": [-1.57, 0.0, 4.9, 4.9, 4.8], "r²SCAN+rVV10": [-1.67, 0.0, 4.9, 4.9, 4.8], "optB88-vdW": [-1.44, 0.0, 4.9, 4.9, 4.8], "RPBE": [-0.77, 0.0, 4.9, 4.9, 4.8]}, {"step": "SiH2Cl2* → SiHCl2* + H*", "times": "8", "rev-vdW-DF2": [0.22, 0.22, 10.9, 11.4, 11.7], "r²SCAN+rVV10": [0.29, 0.29, 10.2, 10.7, 11.2], "optB88-vdW": [0.22, 0.22, 10.9, 11.3, 11.7], "RPBE": [0.24, 0.24, 10.7, 11.2, 11.6], "bonds_at_the_saddle": "Si–H 2.28 Å", "log10_prefactor": 13.3}, {"step": "SiHCl2* → SiHCl* + Cl*", "times": "4", "rev-vdW-DF2": [-0.02, 0.18, 10.6, 10.9, 11.2], "r²SCAN+rVV10": [-0.05, 0.18, 10.6, 10.9, 11.2], "optB88-vdW": [0.02, 0.21, 10.3, 10.7, 10.9], "RPBE": [0.07, 0.21, 10.3, 10.6, 10.9], "bonds_at_the_saddle": "Si–Cl 2.57 Å", "log10_prefactor": 12.5}, {"step": "SiHCl2* → SiCl2* + H*", "times": "4", "rev-vdW-DF2": [0.18, 0.4, 9.1, 9.8, 10.3], "r²SCAN+rVV10": [0.17, 0.36, 9.6, 10.2, 10.7], "optB88-vdW": [0.24, 0.45, 8.6, 9.4, 9.9], "RPBE": [0.36, 0.54, 7.7, 8.7, 9.3], "bonds_at_the_saddle": "Si–H 1.99 Å", "log10_prefactor": 13.4}, {"step": "SiHCl* → SiCl* + H*", "times": "4", "rev-vdW-DF2": [0.21, 0.21, 10.8, 11.3, 11.6], "r²SCAN+rVV10": [0.2, 0.2, 11.0, 11.4, 11.7], "optB88-vdW": [0.26, 0.26, 10.3, 10.8, 11.2], "RPBE": [0.26, 0.26, 10.3, 10.8, 11.2], "bonds_at_the_saddle": "Si–H 2.40 Å", "log10_prefactor": 13.1}, {"step": "SiCl* → Cl* + Si*", "times": "4", "rev-vdW-DF2": [-0.14, 0.24, 10.0, 10.4, 10.7], "r²SCAN+rVV10": [-0.07, 0.36, 8.7, 9.3, 9.8], "optB88-vdW": [-0.07, 0.27, 9.6, 10.1, 10.5], "RPBE": [0.12, 0.39, 8.4, 9.1, 9.6], "bonds_at_the_saddle": "Si–Cl 2.30 Å", "log10_prefactor": 12.5}, {"step": "SiCl2* + Cl* → SiCl3*", "times": "4", "rev-vdW-DF2": [-0.09, 0.25, 10.3, 10.8, 11.1], "r²SCAN+rVV10": [-0.09, 0.33, 9.4, 10.0, 10.5], "optB88-vdW": [-0.14, 0.22, 10.6, 11.0, 11.3], "RPBE": [-0.15, 0.29, 9.8, 10.4, 10.8], "bonds_at_the_saddle": "Si–Cl 3.01 Å", "log10_prefactor": 12.9}, {"step": "SiCl3* + Cl* → SiCl4*", "times": "4", "note": "Its top is the highest of several saddles.", "rev-vdW-DF2": [1.21, 1.47, -3.3, -0.5, 1.4], "r²SCAN+rVV10": [1.04, 1.39, -2.5, 0.1, 2.0], "optB88-vdW": [1.14, 1.47, -3.3, -0.5, 1.4], "RPBE": [0.78, 1.41, -2.6, 0.0, 1.9], "bonds_at_the_saddle": "Si–Cl 2.14 Å", "log10_prefactor": 12.4}, {"step": "SiCl4* → SiCl4(g)", "times": "4", "rev-vdW-DF2": [0.43, 0.43, 11.7, 12.3, 12.7], "r²SCAN+rVV10": [0.47, 0.47, 11.3, 11.9, 12.4], "optB88-vdW": [0.54, 0.54, 10.6, 11.3, 11.9], "RPBE": [-0.3, 0.0, 13.0, 13.1, 13.1], "log10_prefactor": 16.1}, {"step": "1/7 Mo5Si3(s) + Si* → 5/7 MoSi2(s)", "times": "7/5", "reaction_energy_eV": {"rev-vdW-DF2": -0.2, "r²SCAN+rVV10": -0.25, "optB88-vdW": -0.17, "RPBE": -0.26}}, {"step": "2 H* → H2*", "times": "8", "rev-vdW-DF2": [-0.2, 0.04, 13.0, 13.1, 13.1], "r²SCAN+rVV10": [-0.16, 0.1, 13.0, 13.1, 13.1], "optB88-vdW": [-0.27, 0.0, 13.0, 13.1, 13.1], "RPBE": [-0.3, 0.0, 13.0, 13.1, 13.1], "bonds_at_the_saddle": "H–H 1.39 Å", "log10_prefactor": 13.4}, {"step": "H2* → H2(g)", "times": "8", "rev-vdW-DF2": [0.38, 0.38, 11.6, 12.2, 12.5], "r²SCAN+rVV10": [0.45, 0.45, 10.9, 11.5, 12.0], "optB88-vdW": [0.32, 0.32, 12.2, 12.6, 12.9], "RPBE": [0.16, 0.16, 13.0, 13.1, 13.1], "log10_prefactor": 15.5}]}]}, "competing_reactions": {"fastest_steps_of_each_reactant_and_ligand": {"MoBr4*": [{"step": "MoBr4* → MoBr3* + Br*, with no saddle by assumption", "values": "as above"}, {"step": "MoBr4* → MoBr3* + Br*", "rev-vdW-DF2": [-0.58, 0.17, 11.0, 11.3, 11.6], "r²SCAN+rVV10": [-0.58, 0.17, 11.0, 11.3, 11.5], "optB88-vdW": [-0.52, 0.23, 10.4, 10.8, 11.1], "RPBE": [-0.5, 0.31, 9.5, 10.0, 10.4], "bonds_at_the_saddle": "Mo–Br 2.91 Å", "log10_prefactor": 12.8}, {"step": "MoBr4* + Si* → MoBr3* + SiBr*", "rev-vdW-DF2": [-0.31, 0.48, 7.5, 8.5, 9.1], "r²SCAN+rVV10": [-0.37, 0.53, 7.1, 8.1, 8.8], "optB88-vdW": [-0.32, 0.45, 7.9, 8.8, 9.4], "RPBE": [-0.51, 0.42, 8.2, 9.0, 9.6], "bonds_at_the_saddle": "Mo–Br 3.81 Å, Br–Si 2.80 Å", "log10_prefactor": 12.7}, {"step": "MoBr4* → MoBr4(g)", "rev-vdW-DF2": [3.6, 3.6, -18.9, -12.4, -7.8], "r²SCAN+rVV10": [3.33, 3.33, -16.0, -10.0, -5.8], "optB88-vdW": [3.52, 3.52, -18.0, -11.7, -7.2], "RPBE": [1.73, 1.73, 1.1, 4.1, 6.2], "log10_prefactor": 19.3}], "SiH2Cl2*": [{"step": "SiH2Cl2* → SiHCl2* + H*", "values": "as above"}, {"step": "SiH2Cl2* → SiH2Cl* + Cl*", "rev-vdW-DF2": [0.11, 0.31, 9.3, 9.9, 10.3], "r²SCAN+rVV10": [0.23, 0.32, 9.3, 9.8, 10.3], "optB88-vdW": [0.04, 0.33, 9.1, 9.7, 10.1], "RPBE": [0.17, 0.35, 9.0, 9.6, 10.0], "bonds_at_the_saddle": "Si–Cl 2.72 Å", "log10_prefactor": 12.6}, {"step": "SiH2Cl2* → SiH2Cl2(g)", "rev-vdW-DF2": [1.57, 1.57, 0.8, 3.6, 5.5], "r²SCAN+rVV10": [1.67, 1.67, -0.3, 2.7, 4.8], "optB88-vdW": [1.44, 1.44, 2.1, 4.7, 6.5], "RPBE": [0.77, 0.77, 9.3, 10.6, 11.5], "log10_prefactor": 17.3}]}, "the_precursor_alone": {"about": "One dose and purge of the precursor on the clean face at 400 °C, in rev-vdW-DF2's simulation.", "gases_given_off_less_taken_up_per_nm2": {"MoBr4(g)": -6.1, "SiBr4(g)": 3.8, "Br2(g)": 1.0, "MoBr3(g)": 0.0093, "Br(g)": 0.0078}, "left_on_each_nm2": {"Br*": 3.0, "MoBr3*": 1.3, "MoBr2*": 0.17}, "doubt": "For its gases to leave at 400 °C, the model's crowding has to weaken their binding: Br2's by at least 1.2 eV. On a real face they may stay, or react in another way.", "one_of_its_routes": "MoBr4(g) → MoBr3* + Br*", "steps": [{"step": "MoBr4(g) → MoBr4*", "values": "as above"}, {"step": "MoBr4* → MoBr3* + Br*, with no saddle by assumption", "values": "as above"}]}, "by_thermodynamics": {"about": "Each reactant's most favourable overall reaction by itself or with the film, whatever its rate, among the calculated solids and this network's gases, by rev-vdW-DF2's free energy at 300 °C.", "MoBr4": {"reaction": "1/5 Mo3Si(s) + MoBr4(g) → 8/5 MoBr2(s) + 1/5 SiBr4(g)", "electronic energy, and free energy at 200, 300 and 400 °C with each gas at 1 bar, in eV": {"rev-vdW-DF2": [-2.24, -1.24, -1.04, -0.85], "r²SCAN+rVV10": [-2.16, -1.15, -0.96, -0.76], "optB88-vdW": [-2.36, -1.35, -1.16, -0.96], "RPBE": [-0.94, 0.06, 0.26, 0.45]}, "agreement": "The functionals disagree on the sign at 300 °C, where they differ by up to 1.42 eV, or 166% of its mean size."}, "SiH2Cl2": {"reaction": "5/8 Mo3Si(s) + SiH2Cl2(g) → 3/8 Mo5Si3(s) + 1/2 SiCl4(g) + H2(g)", "electronic energy, and free energy at 200, 300 and 400 °C with each gas at 1 bar, in eV": {"rev-vdW-DF2": [-0.46, -0.65, -0.68, -0.71], "r²SCAN+rVV10": [-0.47, -0.66, -0.69, -0.73], "optB88-vdW": [-0.36, -0.55, -0.58, -0.62], "RPBE": [-0.33, -0.52, -0.55, -0.58]}, "agreement": "The functionals agree on the sign at 300 °C, where they differ by up to 0.14 eV, or 22% of its mean size."}}, "decomposition_in_the_gas": {"method": "Single points in Gaussian bases in our DFT code, on PBE0-D3(BJ) structures, for the single steps that a search with the learned potential OrbMol-v2 found likeliest. Saddles have transition-state theory's rates, and bonds that break without one a ceiling, from rejoining at every collision. The rates are for 10 Pa of the vapour in 100 Pa of N2, and are forward ones alone, so less is lost where the products rejoin. Surfaces, chains and routes of several steps aren't counted, and can be far faster. Against 5 measured rates of silanes' and aluminium alkyls' eliminations at high pressure, the rates were off by a mean factor of 18.1 in ωB97M-V, 19.8 in PBE0-D3(BJ) and 86.0 in r²SCAN-D4. As free-energy barriers, in ωB97M-V, 8 differences between them of over 0.2 eV (0.68 on average) were 29% off, and 100% had the right sign. So ωB97M-V missed our pass mark (tenfold, with differences under 50% off and 85% right in sign). No transition metal's rate was checked, nor the slowing at low pressure. These rates aren't in the simulation.", "MoBr4": {"fastest_at_400_°C": "MoBr4 → MoBr3 + Br", "log10 of a ceiling on the calculated channels' forward rate per second at 200, 300 and 400 °C": {"ωB97M-V": [-12.1, -7.7, -4.7], "PBE0-D3(BJ)": [-14.4, -9.6, -6.3], "r²SCAN-D4": [-16.7, -11.4, -7.8], "ωB97M(2)": [-14.8, -9.8, -6.5], "CCSD(T)": [-13.7, -9.0, -5.8]}}, "SiH2Cl2": {"fastest_at_400_°C": "SiH2Cl2 → SiHCl + HCl", "log10 of the calculated channels' forward rate per second at 200, 300 and 400 °C": {"ωB97M-V": [-18.9, -13.3, -9.4], "PBE0-D3(BJ)": [-17.4, -12.1, -8.4], "r²SCAN-D4": [-18.2, -12.7, -8.9], "ωB97M(2)": [-19.7, -14.0, -10.0], "CCSD(T)": [-19.3, -13.6, -9.7]}}}}, "simulated_growth": {"about": "Simulated every 25 °C. Growth is the metal's atoms a nm² in the last cycle, and counts from 0.15. It's unlimited, as in chemical vapour deposition, if it's over 30 or if a dose of the precursor by itself still deposits over a quarter as much after 200 to 1,900 s of it, on the shared steps, which lack any traps or routes that this cycle's add. That deposit may then still be changing, by tenfold or more. What one reactant deposits otherwise is named at about that share, and etching is a net loss of the metal. Such rates assume an endless supply of gas. Self-limited growth needn't be saturated, since the cycle may clear the residues that stop a reactant by itself. A window is where growth is self-limited, the metal's share of the deposit is within 9 at.% of the film's, the precursor doesn't go on depositing with its residues, and no foreign solid is named. One is named only if it's favoured at the end of every dose (in unlimited growth, of the precursor's), among the elements and the incomplete set of compounds, nearly all binary, that were calculated. The face also has to hold over one atom a nm² of each of its foreign elements, even if only in whole ligands, so a solid may be favoured within a window too. Of several, the one that gains most for each of its atoms is named, though another may be more stable. All four functionals put every checked deposition from a halide, a carbonyl or RuO4 too far uphill, by about half of its enthalpy's mean size, so a lack of growth, or etching, may be false even where they agree.", "doubt": "Any metal from the precursor by itself grows at this compound face's rates, though it would soon cover the face, so such growth may be false. MoBr3 leaves as fast as its vapour pressure in the model allows at 400 °C in r²SCAN+rVV10. That rate is an upper bound, and the pressure can be several powers of ten off, so any etching, onset or end of growth there is unsure. In rev-vdW-DF2 at 225 to 400 °C a dose converts or removes nearly all of the main solid in the one layer within reach, so with a deeper reach it might go on.", "rev-vdW-DF2": {"outcomes": {"50 to 200 °C": "self-limited growth, off the film's composition", "225 to 475 °C": "self-limited growth, off the film's composition; a dose converts or removes nearly all of the main solid within reach, so the amounts may depend on that assumed depth", "500 to 625 °C": "unlimited growth, off the film's composition; a dose converts or removes nearly all of the main solid within reach, so the amounts may depend on that assumed depth", "650 °C": "unlimited growth, off the film's composition"}, "°C": [100, 150, 200, 250, 300, 350, 400], "Mo in a cycle": [3.3, 3.9, 7.0, 12, 18, 19, 19], "Si in a cycle": [6.6, 7.9, 14, 25, 35, 38, 38], "Mo from the precursor alone": [0.0095, 0, 0.0078, 0, 0.013, 0.091, 0.5]}, "r²SCAN+rVV10": {"outcomes": {"50 to 75 °C": "no growth of Mo3Si", "100 to 275 °C": "self-limited growth, off the film's composition", "300 to 650 °C": "self-limited growth, off the film's composition; a dose converts or removes nearly all of the main solid within reach, so the amounts may depend on that assumed depth"}, "°C": [100, 150, 200, 250, 300, 350, 400], "Mo in a cycle": [0.16, 2.0, 3.5, 5.8, 14, 19, 22], "Si in a cycle": [0.33, 3.9, 7.1, 12, 27, 38, 44], "Mo from the precursor alone": [0, 0, 0, 0.0055, 0, 0, -0.011], "at_75_°C_where_the_cycles_give_no_growth": {"left_on_each_nm2": {"Si*": 4.3, "SiCl*": 3.8, "MoBr3*": 2.1, "SiBr*": 1.7}, "most_limiting_step": "SiBr2* → SiBr2(g), in the dose and purge of MoBr4. Its barrier on the bare face is 2.80 eV. Made ten times faster both ways, it raises the growth a few cycles later from 0.036 to 0.11, the most of 15 tried that pile up no residue. Over the last 20 of 200 more cycles the mean growth is 0.11 with that haste, and 0.036 without."}}, "optB88-vdW": {"outcomes": {"50 to 175 °C": "self-limited growth, off the film's composition", "200 to 550 °C": "self-limited growth, off the film's composition; a dose converts or removes nearly all of the main solid within reach, so the amounts may depend on that assumed depth", "575 to 650 °C": "unlimited growth, off the film's composition; a dose converts or removes nearly all of the main solid within reach, so the amounts may depend on that assumed depth"}, "°C": [100, 150, 200, 250, 300, 350, 400], "Mo in a cycle": [3.4, 4.2, 8.8, 11, 16, 18, 18], "Si in a cycle": [6.8, 8.5, 18, 22, 32, 35, 35], "Mo from the precursor alone": [0.013, 0.0063, 0.0054, 0, 0, 0.011, 0.073]}, "RPBE": {"outcomes": {"50 °C": "no growth of Mo3Si", "75 to 150 °C": "self-limited growth, off the film's composition", "175 to 475 °C": "self-limited growth, off the film's composition; a dose converts or removes nearly all of the main solid within reach, so the amounts may depend on that assumed depth", "500 to 650 °C": "etching; a dose converts or removes nearly all of the main solid within reach, so the amounts may depend on that assumed depth"}, "°C": [100, 150, 200, 250, 300, 350, 400], "Mo in a cycle": [1.3, 4.2, 6.2, 7.3, 7.2, 6.7, 6.0], "Si in a cycle": [2.6, 8.5, 12, 14, 14, 13, 12], "Mo from the precursor alone": [0.028, 0, 0, 0, -0.038, "etches all within reach", "etches all within reach"], "at_50_°C_where_the_cycles_give_no_growth": {"left_on_each_nm2": {"SiBr*": 6.3, "MoBr*": 5.1, "Si*": 0.15, "MoBr2*": 0.11}, "most_limiting_step": "MoBr* → Mo* + Br*, in the dose and purge of SiH2Cl2. Its barrier on the bare face is 1.03 eV. Made ten times faster both ways, it raises the growth a few cycles later from 0.03 to 0.22, the most of 12 tried that pile up no residue. Over the last 20 of 200 more cycles the mean growth is 0.22 with that haste, and 0.03 without. It makes a bare adatom, which real growth may not need."}}, "rev-vdW-DF2, if every adsorbate crowds every other": {"50 to 100 °C": "no growth of Mo3Si", "125 to 200 °C": "self-limited growth, off the film's composition", "225 to 450 °C": "self-limited growth, off the film's composition; a dose converts or removes nearly all of the main solid within reach, so the amounts may depend on that assumed depth", "475 °C": "unlimited growth, off the film's composition, with solid MoBr2 favoured; a dose converts or removes nearly all of the main solid within reach, so the amounts may depend on that assumed depth", "500 to 625 °C": "unlimited growth, off the film's composition; a dose converts or removes nearly all of the main solid within reach, so the amounts may depend on that assumed depth", "650 °C": "unlimited growth, off the film's composition"}, "rev-vdW-DF2, if a metal atom can join or leave the film with one halogen, as at a kink": {"50 to 75 °C": "self-limited growth, off the film's composition", "100 to 475 °C": "self-limited growth, off the film's composition; a dose converts or removes nearly all of the main solid within reach, so the amounts may depend on that assumed depth", "500 to 625 °C": "unlimited growth, off the film's composition; a dose converts or removes nearly all of the main solid within reach, so the amounts may depend on that assumed depth", "650 °C": "unlimited growth, off the film's composition"}}, "one_simulated_cycle": {"about": "Cycle 3 of rev-vdW-DF2's simulation at 225 °C, on each nm². Only the largest amounts are given.", "doses": [{"dose": "MoBr4", "gases_given_off_less_taken_up": {"MoBr4(g)": -11, "SiBr2(g)": 7.8, "SiBr4(g)": 4.0}, "left_after_its_purge": {"SiBr3*": 3.1, "MoBr3*": 2.0, "Br*": 1.7}, "change_in_solids": {"MoSi2(s)": -5.0, "Mo5Si3(s)": 1.8, "Mo3Si(s)": 1.5}}, {"dose": "SiH2Cl2", "gases_given_off_less_taken_up": {"SiH2Cl2(g)": -15000, "H2(g)": 15000, "SiCl2(g)": 15000, "SiHCl3(g)": 32, "SiCl4(g)": 15, "SiBrCl3(g)": 6.0, "SiBr2Cl2(g)": 1.4}, "left_after_its_purge": {"Si*": 12, "Br*": 5.8}, "change_in_solids": {"MoSi2(s)": 16, "Mo5Si3(s)": -1.8, "Mo3Si(s)": -1.5}}]}, "simulated_window_up_to_400_°C": {"rev-vdW-DF2": "none", "r²SCAN+rVV10": "none", "optB88-vdW": "none", "RPBE": "none", "agreement": "No functional has one.", "rev-vdW-DF2, if every adsorbate crowds every other": "none", "rev-vdW-DF2, if the steps whose tops weren't found have no barrier": "none", "rev-vdW-DF2, if a metal atom can join or leave the film with one halogen, as at a kink": "none", "self-limited growth, without the window's other conditions": {"rev-vdW-DF2": "50 to 400 °C", "r²SCAN+rVV10": "100 to 400 °C", "optB88-vdW": "50 to 400 °C", "RPBE": "75 to 400 °C"}}}